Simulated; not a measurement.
{"formula": "Zr2CoP", "space_group": "P2_1/m", "property": "relaxed structure and formation energy", "method": {"name": "r²SCAN", "program": "dft", "known_error": "On magnetic metals in our tests, it missed measured formation enthalpies by 0.08 eV per atom and volumes by 2% on average. Its competing phases and elements may have used any of our builds. Put on one zero, their energies agreed within 0.13 meV per atom in nine of ten, but about one magnetic run in fifty ended in another state."}, "notes": ["A learned potential took the relaxation's first steps, and DFT finished it. No distortion of lower symmetry was looked for, except any that an order of spins or orbitals brings, so the crystal may be unstable against one.", "The hull is built from a list of measured and predicted phases of these elements, in the same method. Most of those were relaxed by a learned potential and then loosely by DFT, which in a few left the potential's cell as it was.", "In our tests the cohesive energies of 22 transition metals missed by 0.4 eV per atom on average, and a compound carries its elements' errors in proportion.", "The states at the Fermi level are averaged over about 0.1 eV.", "A label such as Zr1 counts that element's sites, in the structure's order.", "The formation energy is relative to ω-Zr (lower in r²SCAN than its usual form), ferromagnetic fcc Co (lower in r²SCAN than its usual form) and black P (measured enthalpies usually start from red P or else from white P, which lies higher).", "Our list of phases has no other structure of this formula, so none was compared.", "r²SCAN puts the magnetic metals Cr, Fe and Co too low in energy beside many of their compounds, so one that has been made can seem unstable, most of all where that element is among its competing phases. In our tests, the formation energies of CoSb, Co₂P, Zr₂Co, HfCo₂, FeGe, FeSi and Cr₃Si lay about 0.1 to 0.2 eV per atom above measured ones, but those of Pt's alloys with Cr or Fe (CrPt₃, FePt, FePt₃ and Fe₃Pt) lay about as far below."], "caution": "Some of these results are doubtful; see the notes after them.", "structure": {"cell": {"a": 5.245, "b": 3.634, "c": 7.455, "beta": 109.98}, "sites": [["Zr", "2e", 0.2051, 0.25, 0.42], ["Zr", "2e", 0.7247, 0.25, 0.936], ["Co", "2e", 0.1414, 0.25, 0.7889], ["P", "2e", 0.6408, 0.25, 0.2888]], "relaxed_in": "r²SCAN", "before_relaxation": {"source": "a calculated one from the Materials Project", "space_group": "P2_1/m", "cell": {"a": 5.246, "b": 3.623, "c": 7.436, "beta": 110.08}, "sites": [["Zr", "2e", 0.2044, 0.25, 0.4187], ["Zr", "2e", 0.7258, 0.25, 0.9378], ["Co", "2e", 0.1444, 0.25, 0.7901], ["P", "2e", 0.642, 0.25, 0.2887]]}}, "values": {"formation_energy_eV_per_atom": -0.958, "energy_above_hull_meV_per_atom": 12, "cohesive_energy_eV_per_atom": 5.83, "band_gap_eV": 0.0, "states_at_fermi_level_per_eV_per_atom": 0.67, "unenhanced_sommerfeld_coefficient_mJ_per_K2_per_mol_of_atoms": 1.57, "density_g_per_cm3": 6.77, "volume_Å3_per_atom": 16.69, "magnetic_order": "antiferromagnetic", "kind_of_order_is_decided_in_this_method": true, "net_moment_μB_per_formula_unit": 0.0, "dimensions_of_bonding": 3, "is_polar": false, "nearest_neighbours_Å": {"Co–P": 2.32, "Zr–Co": 2.65}, "neighbours": {"Zr1": "3 Co (2 at 2.66 and 1 at 2.88 Å), 4 P (2 at 2.73 and 2 at 2.78 Å) and 9 Zr at 3.33 to 3.63 Å", "Zr2": "4 Co (2 at 2.65, 1 at 2.76 and 1 at 2.88 Å), 3 P (2 at 2.75 and 1 at 2.81 Å) and 9 Zr at 3.27 to 3.63 Å", "Co": "2 P at 2.32 Å (103° apart) and 7 Zr at 2.65 to 2.88 Å", "P": "2 Co at 2.32 Å (103° apart) and 7 Zr at 2.73 to 2.81 Å"}, "shortest_distances_of_other_pairs_Å": {"Co–Co": 3.63}, "lowest_mixture_of_other_formulas": [{"formula": "Zr3P2", "space_group": "Pnma", "share_of_atoms": 0.417, "formation_energy_eV_per_atom": -1.387, "structure_is_by_analogy": true}, {"formula": "ZrCo", "space_group": "Pm-3m", "share_of_atoms": 0.333, "formation_energy_eV_per_atom": -0.318, "structure_is_from": "the Materials Project"}, {"formula": "ZrCoP", "space_group": "Pnma", "share_of_atoms": 0.25, "formation_energy_eV_per_atom": -1.141, "structure_is_from": "the Materials Project"}], "energy_above_that_mixture_meV_per_atom": 12}, "notes_on_the_results": {"notes": ["Through its 4 P, Zr1 shares edges with 5 Zr, and corners with 14 Zr (Zr–P–Zr 74 to 151°). Through its 3 P, Zr2 shares edges with 3 Zr, and corners with 12 Zr (Zr–P–Zr 74 to 151°). That count leaves out Co.", "The relaxed crystal is itself among the listed phases, one from the Materials Project, and the Materials Project or the COD lists a sample in its space group.", "DFT often gives a metal weak moments that the real one lacks, so this one's may not be real."]}, "run_times": {"relaxation_and_ground_state": ["r²SCAN single point, 8 runs (8 atoms): from 9 s (324 k-points, light settings) to 14 s (80 k-points, spin-polarised) on 4 vCPUs (AMD EPYC), summing to 87 s.", "r²SCAN single point, 16 runs: from 8 s (8 atoms, 672 k-points) to 58 s (16 atoms, 162 k-points, spin-polarised, light settings) on 16 vCPUs, summing to 6.6 min.", "r²SCAN relaxation, 3 runs: from 8 s (8 atoms, 270 k-points, 5 steps) to 26 s (16 atoms, 144 k-points, spin-polarised, 5 steps) on 16 vCPUs (AMD EPYC), summing to 46 s.", "r²SCAN single point with band energies (16 atoms, 384 k-points, bands at 445 k-points, spin-polarised): 89 s on 16 vCPUs (AMD EPYC).", "Together these used 2.5 vCPU-hours."]}}